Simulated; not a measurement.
{"formula": "BiTeBr", "space_group": "P3m1", "property": "relaxed structure and formation energy", "method": {"name": "r²SCAN+rVV10", "program": "dft", "known_error": "On layered crystals in our tests, it missed measured formation enthalpies by 0.08 eV per atom and volumes by 1.9% on average. Its competing phases and elements may have used any of our builds. Put on one zero, their energies agreed within 0.13 meV per atom in nine of ten, but about one magnetic run in fifty ended in another state."}, "notes": ["A learned potential took the relaxation's first steps, and DFT finished it. No distortion of lower symmetry was looked for, except any that an order of spins or orbitals brings, so the crystal may be unstable against one.", "The values with spin–orbit coupling rest on a further run, with no atom moved. All the others leave it out. In our tests on four compounds of Pb, formation energies lay 0.12 eV per atom below measured enthalpies on average without the coupling, and 0.03 below with it.", "The hull is built from a list of measured and predicted phases of these elements, in the same method. Most of those were relaxed by a learned potential and then loosely by DFT, which in a few left the potential's cell as it was.", "Without spin–orbit coupling, which lowers free atoms of Tl, Pb, Bi and Po, the cohesive energy is too high.", "The formation energy is relative to rhombohedral Bi, trigonal Te and solid Br₂.", "The relaxed crystal is itself among the listed phases, one from the Materials Project.", "Its two gaps alone don't show whether spin–orbit coupling has inverted the bands.", "Without spin–orbit coupling, the gap in r²SCAN+rVV10 of a compound of Pb, Bi or Po can be far wider than the real one, as it is in PbTe and Bi₂Te₃.", "With spin–orbit coupling a gap in r²SCAN+rVV10 is usually too narrow, unless the bands are inverted, so it needn't be nearer the real one than the gap without."], "values": {"formation_energy_eV_per_atom": -0.548, "energy_above_hull_meV_per_atom": 0, "cohesive_energy_eV_per_atom": 2.73, "band_gap_eV": 1.43, "gap_is_direct": false, "least_direct_gap_eV": 1.45, "density_g_per_cm3": 6.57, "volume_Å3_per_atom": 35.07, "magnetic_order": "none", "formation_energy_with_spin_orbit_eV_per_atom": -0.473, "band_gap_with_spin_orbit_eV": 0.49, "least_direct_gap_with_spin_orbit_eV": 0.51, "dimensions_of_bonding": 2, "is_polar": true, "nearest_neighbours_Å": {"Bi–Te": 3.02, "Bi–Br": 3.1}, "neighbours": {"Bi": "3 Te at 3.02 Å and 3 Br at 3.10 Å [BiTe₃Br₃ octahedron]", "Te": "3 Bi at 3.02 Å", "Br": "3 Bi at 3.10 Å"}, "lowest_mixture_of_other_formulas": [{"formula": "Bi2Te3", "space_group": "R-3m", "share_of_atoms": 0.556, "formation_energy_eV_per_atom": -0.268, "structure_is_from": "the Materials Project"}, {"formula": "BiBr3", "space_group": "C2/m", "share_of_atoms": 0.444, "formation_energy_eV_per_atom": -0.814, "structure_is_from": "the Materials Project"}], "energy_above_that_mixture_meV_per_atom": -38}, "measured": ["Measured: band gap 0.6 eV (CdI2 type, approximate value).", "Measured: band gap 0.47 eV (295 K, indirect, absorption edge).", "Measured: density 6.65 g/cm³.", "Measured: density 6.65 g/cm³ (experimental density).", "Measured: formation enthalpy -0.4394 eV/atom (298 K, from decomposition vapour pressure data).", "Measured: formation enthalpy -127.2 kJ/mol, or -0.4394 eV/atom (298 K, from decomposition vapour pressure data).", "Measured: formation enthalpy -127.2 kJ/mol (298 K, from decomposition vapour pressure data).", "Measured: optical gap 0.55 eV (E parallel to c).", "Measured: smallest direct gap 0.5 eV (295 K, absorption edge)."], "structure": {"cell": {"a": 4.282, "c": 6.624}, "sites": [["Bi", "1a", 0, 0, 0], ["Te", "1b", "1/3", "2/3", 0.2621], ["Br", "1c", "2/3", "1/3", 0.7172]], "relaxed_in": "r²SCAN+rVV10", "before_relaxation": {"source": "a calculated one from the Materials Project", "space_group": "P3m1", "cell": {"a": 4.31, "c": 6.808}, "sites": [["Bi", "1a", 0, 0, 0], ["Te", "1b", "1/3", "2/3", 0.2548], ["Br", "1c", "2/3", "1/3", 0.7268]]}}, "notes_on_the_results": {"notes": ["Through its 3 Te and 3 Br, Bi shares edges with 6 Bi.", "The strongest bonds, judged by their lengths, form layers, and the shortest contact between those is Te–Br at 3.90 Å.", "Another structure of this formula, one built by analogy with a form of BiTeCl, in space group P6_3mc, is level with the crystal, and has nearly the same volume.", "No moments survive from a start with parallel spins.", "The band gap is indirect, from a point near k = (0.04, 0.01, 0.5) to A. At their nearest, the two edges' k-points lie 0.07 Å⁻¹ apart. The least direct gap lies at A. Here k is in the reciprocal axes of the conventional cell."]}, "run_times": {"relaxation_and_ground_state": ["r²SCAN+rVV10 single point, 2 runs (3 atoms): 4 s (75 k-points) and 5 s (108 k-points, spin-polarised) on 4 vCPUs (Intel Xeon).", "r²SCAN+rVV10 relaxation, 2 runs (3 atoms): 13 s (108 k-points, 7 steps) and 28 s (450 k-points, 5 steps) on 4 vCPUs (Intel Xeon).", "r²SCAN+rVV10 single point with band energies, 3 runs (3 atoms, 108 k-points): from 6 s (bands at 15 k-points) to 14 s (bands at 103 k-points) on 4 vCPUs (Intel Xeon), summing to 30 s.", "r²SCAN+rVV10+SOC single point with band energies (3 atoms, 75 k-points, bands at 9 k-points): 23 s on 4 vCPUs (AMD EPYC 7R43).", "r²SCAN+rVV10+SOC single point with band energies (3 atoms, 75 k-points, with a search for the band edges over many further k-points): 7 s on 16 vCPUs (AMD EPYC).", "Together these used 8.7 vCPU-minutes."]}}